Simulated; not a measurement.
{"series": "Fluorite oxides with 4 Gd on cation sites, 2 Si on cation sites and 2 anion vacancies, in a cell of 32 formula units, stress-free", "what_changes": "the host", "about": "These values are gathered from the members' own records, and the series may have further members that aren't given here. A pair of members is compared in the methods that have both. The methods disagree on it if two put it in opposite orders, each by more than any stated margin, and it's otherwise too close to tell if one is within that margin. Signs are counted likewise. A percentage is null where the mean size is within the margin. Agreement between methods doesn't show that they're right.", "quantities": [{"quantity": "the monoclinic (P2₁/c) phase's energy over the polar phase's, in meV per formula unit", "methods_and_checks": ["DFT, from structures that the learned potential PET-MAD proposed. Each semilocal functional has its own relaxations, and any other method is a single point on those of r²SCAN+rVV10. The nearest checks against measurements follow, for r²SCAN+rVV10. The tetragonal phase's energy over the monoclinic's at 0 K, against the heats of that change in hot HfO2 and ZrO2: 28% too high on 2 values (mark 30%); the change is 98% off. This missed our marks. Whether the dopants with which one lab found a high remanent polarisation (Y, La, Sr, Ba, Nd, Sm and Er) favour polar over monoclinic HfO2, at 6.25%, more than those with a low one (Al, Ga, In, Mg, Co and Ni): 42 of 42 pairs go the right way. This met our marks. The order within either group wasn't tested. Which way HfO2's phases move with more Y, Sr, Ba, Mg or Ce, against experiment: 5 of 6 go the right way. This met our marks. The wrong one is Mg's."], "members": [{"member": "Hf0.5Zr0.5O2", "note": "Its own record lists a doubt. Of two searches for the stress-free polar phase, before any neutral vacancy was added, the less distorted cell was kept, which lay 20% of the way to another phase or variant. The other, at 33%, was 4 meV per formula unit lower in r²SCAN+rVV10.", "r²SCAN": -15.8, "PBEsol": -17.8, "LDA": -2.2, "HSE06": -27.6}, {"member": "HfO2", "note": "Its own record lists a doubt. The cell that is listed as the polar phase is strongly distorted, and lies 33% of the way to the tetragonal phase.", "r²SCAN": -14.5, "PBEsol": -19.0, "HSE06": -24.7}, {"member": "ZrO2", "note": "Its own record lists a doubt. The cell that is listed as the polar phase is strongly distorted, and lies 25% of the way to the tetragonal phase.", "r²SCAN": -6.8, "PBEsol": -6.2, "LDA": 10.5, "HSE06": -20.4}]}, {"quantity": "the tetragonal (P4₂/nmc) phase's energy over the polar phase's, in meV per formula unit", "methods_and_checks": ["DFT, from structures that the learned potential PET-MAD proposed. Each semilocal functional has its own relaxations, and any other method is a single point on those of r²SCAN+rVV10. The nearest checks against measurements follow, for r²SCAN+rVV10. The tetragonal phase's energy over the monoclinic's at 0 K, against the heats of that change in hot HfO2 and ZrO2: 28% too high on 2 values (mark 30%); the change is 98% off. This missed our marks. Whether the dopants with which one lab found a high remanent polarisation (Y, La, Sr, Ba, Nd, Sm and Er) favour polar over monoclinic HfO2, at 6.25%, more than those with a low one (Al, Ga, In, Mg, Co and Ni): 42 of 42 pairs go the right way. This met our marks. The order within either group wasn't tested. Which way HfO2's phases move with more Y, Sr, Ba, Mg or Ce, against experiment: 5 of 6 go the right way. This met our marks. The wrong one is Mg's."], "members": [{"member": "Hf0.5Zr0.5O2", "note": "Its own record lists a doubt. Of two searches for the stress-free polar phase, before any neutral vacancy was added, the less distorted cell was kept, which lay 20% of the way to another phase or variant. The other, at 33%, was 4 meV per formula unit lower in r²SCAN+rVV10. The cell that is listed as tetragonal is so only on average. It has distorted with the cell's own period, and only 51% of the Hf and Zr that could have eight bonds keep them. An undistorted tetragonal phase would lie higher.", "r²SCAN": -54.1, "PBEsol": -55.0, "LDA": -68.7, "HSE06": -54.5}, {"member": "HfO2", "note": "Its own record lists a doubt. The cell that is listed as the polar phase is strongly distorted, and lies 33% of the way to the tetragonal phase. The cell that is listed as tetragonal is so only on average. It has distorted with the cell's own period, and only 41% of the Hf and Zr that could have eight bonds keep them. An undistorted tetragonal phase would lie higher.", "r²SCAN": -57.1, "PBEsol": -62.3, "LDA": -73.6, "HSE06": -58.3}, {"member": "ZrO2", "note": "Its own record lists a doubt. The cell that is listed as the polar phase is strongly distorted, and lies 25% of the way to the tetragonal phase. The cell that is listed as tetragonal is so only on average. It has distorted with the cell's own period, and only 62% of the Hf and Zr that could have eight bonds keep them. An undistorted tetragonal phase would lie higher.", "r²SCAN": -61.4, "PBEsol": -60.9, "LDA": -75.3, "HSE06": -58.4}]}, {"quantity": "the polar phase's gap, in eV", "methods_and_checks": ["DFT, from structures that the learned potential PET-MAD proposed. Each semilocal functional has its own relaxations, and any other method is a single point on those of r²SCAN+rVV10. The gap counts a defect's level. The nearest checks against measurements follow. The HSE06 gap, against a film of Hf0.5Zr0.5O2: 6% too high on 1 value (mark 10%). This met our marks."], "members": [{"member": "Hf0.5Zr0.5O2", "note": "Its own record lists a doubt. Of two searches for the stress-free polar phase, before any neutral vacancy was added, the less distorted cell was kept, which lay 20% of the way to another phase or variant. The other, at 33%, was 4 meV per formula unit lower in r²SCAN+rVV10.", "r²SCAN+rVV10": 4.35, "r²SCAN": 4.35, "PBEsol": 3.85, "LDA": 3.86, "HSE06": 5.47}, {"member": "HfO2", "note": "Its own record lists a doubt. The cell that is listed as the polar phase is strongly distorted, and lies 33% of the way to the tetragonal phase.", "r²SCAN+rVV10": 4.44, "r²SCAN": 4.61, "PBEsol": 3.96, "LDA": 3.92, "HSE06": 5.57}, {"member": "ZrO2", "note": "Its own record lists a doubt. The cell that is listed as the polar phase is strongly distorted, and lies 25% of the way to the tetragonal phase.", "r²SCAN+rVV10": 4.26, "r²SCAN": 4.26, "PBEsol": 3.78, "LDA": 3.8, "HSE06": 5.37}], "agreement": {"margin": 0.03, "all methods": {"on_each_member's_sign": {"agree": 3, "disagree": 0}, "on_each_pair's_order": {"agree": 3, "disagree": 0}}, "r²SCAN against r²SCAN+rVV10": {"on_each_member's_sign": {"agree": 3, "disagree": 0}, "on_each_pair's_order": {"agree": 3, "disagree": 0}, "mean_difference": 0.0567, "mean_absolute_difference_as_percent_of_the_mean_size": 1.3, "mean_absolute_difference_in_changes_between_members_as_percent_of_their_mean_size": 94.4}, "PBEsol against r²SCAN+rVV10": {"on_each_member's_sign": {"agree": 3, "disagree": 0}, "on_each_pair's_order": {"agree": 3, "disagree": 0}, "mean_difference": -0.487, "mean_absolute_difference_as_percent_of_the_mean_size": 11.2, "mean_absolute_difference_in_changes_between_members_as_percent_of_their_mean_size": 11.1}, "LDA against r²SCAN+rVV10": {"on_each_member's_sign": {"agree": 3, "disagree": 0}, "on_each_pair's_order": {"agree": 3, "disagree": 0}, "mean_difference": -0.49, "mean_absolute_difference_as_percent_of_the_mean_size": 11.3, "mean_absolute_difference_in_changes_between_members_as_percent_of_their_mean_size": 33.3}, "HSE06 against r²SCAN+rVV10": {"on_each_member's_sign": {"agree": 3, "disagree": 0}, "on_each_pair's_order": {"agree": 3, "disagree": 0}, "mean_difference": 1.12, "mean_absolute_difference_as_percent_of_the_mean_size": 25.7, "mean_absolute_difference_in_changes_between_members_as_percent_of_their_mean_size": 11.1}}}, {"quantity": "the barrier to uniform reversal across the cation planes, in meV per formula unit", "methods_and_checks": ["DFT, from structures that the learned potential PET-MAD proposed. Each semilocal functional has its own relaxations, and any other method is a single point on those of r²SCAN+rVV10. A barrier is its top over the starting state, so it leaves out the larger climb from any lower structure on the way. Barriers have no measured values. The nearest checks against measurements follow, for r²SCAN+rVV10. The steepest slope of a uniform reversal's energy against its polarisation, on the route where it's least, against the coercive fields along c of (111) HfO2 films with Ce, Y or Zr: 7.7 times as large on 5 values (mark 50%). This missed our marks. Films switch by nuclei and moving walls."], "members": [{"member": "Hf0.5Zr0.5O2", "note": "Its own record lists a doubt. Of two searches for the stress-free polar phase, before any neutral vacancy was added, the less distorted cell was kept, which lay 20% of the way to another phase or variant. The other, at 33%, was 4 meV per formula unit lower in r²SCAN+rVV10.", "r²SCAN+rVV10": 171.7, "r²SCAN": 178.1, "PBEsol": 168.0, "LDA": 169.8, "HSE06": 192.6}, {"member": "HfO2", "note": "Its own record lists a doubt. The cell that is listed as the polar phase is strongly distorted, and lies 33% of the way to the tetragonal phase.", "r²SCAN+rVV10": 191.6, "r²SCAN": 207.8, "PBEsol": 184.4, "LDA": 173.3, "HSE06": 218.5}, {"member": "ZrO2", "note": "Its own record lists a doubt. The cell that is listed as the polar phase is strongly distorted, and lies 25% of the way to the tetragonal phase. In r²SCAN, the reversed state of the route across the cation planes distorted past our own limits for counting it as that phase, or changed its variant. In PBEsol, the reversed state of the route across the cation planes relaxed to a structure nearer to the tetragonal phase.", "r²SCAN+rVV10": 171.8, "LDA": 169.9, "HSE06": 195.1}], "agreement": {"margin": 2.0, "all methods": {"on_each_member's_sign": {"agree": 3, "disagree": 0}, "on_each_pair's_order": {"agree": 2, "disagree": 0, "too_close_to_tell": 1}}, "LDA against r²SCAN+rVV10": {"on_each_member's_sign": {"agree": 3, "disagree": 0}, "on_each_pair's_order": {"agree": 2, "disagree": 0, "too_close_to_tell": 1}, "mean_difference": -7.37, "mean_absolute_difference_as_percent_of_the_mean_size": 4.1, "mean_absolute_difference_in_changes_between_members_as_percent_of_their_mean_size": 82.4}, "HSE06 against r²SCAN+rVV10": {"on_each_member's_sign": {"agree": 3, "disagree": 0}, "on_each_pair's_order": {"agree": 2, "disagree": 0, "too_close_to_tell": 1}, "mean_difference": 23.7, "mean_absolute_difference_as_percent_of_the_mean_size": 13.3, "mean_absolute_difference_in_changes_between_members_as_percent_of_their_mean_size": 30.2}, "r²SCAN against r²SCAN+rVV10": {"on_each_member's_sign": {"agree": 2, "disagree": 0}, "on_each_pair's_order": {"agree": 1, "disagree": 0}, "mean_difference": 11.3, "mean_absolute_difference_as_percent_of_the_mean_size": 6.2, "mean_absolute_difference_in_changes_between_members_as_percent_of_their_mean_size": 49.2}, "PBEsol against r²SCAN+rVV10": {"on_each_member's_sign": {"agree": 2, "disagree": 0}, "on_each_pair's_order": {"agree": 1, "disagree": 0}, "mean_difference": -5.45, "mean_absolute_difference_as_percent_of_the_mean_size": 3.0, "mean_absolute_difference_in_changes_between_members_as_percent_of_their_mean_size": 17.6}}}, {"quantity": "the barrier on the lowest free path found, in meV per formula unit", "methods_and_checks": ["DFT, from structures that the learned potential PET-MAD proposed. Each semilocal functional has its own relaxations, and any other method is a single point on those of r²SCAN+rVV10. A barrier is its top over the starting state, so it leaves out the larger climb from any lower structure on the way. On a free path the rows of atoms needn't reverse in step, so its barrier depends on the cell's size. The main method is r²SCAN+rVV10. The other methods have only the saddle that is highest in the main one. Barriers have no measured values. The nearest checks against measurements follow, for r²SCAN+rVV10. The steepest slope of a uniform reversal's energy against its polarisation, on the route where it's least, against the coercive fields along c of (111) HfO2 films with Ce, Y or Zr: 7.7 times as large on 5 values (mark 50%). This missed our marks. Films switch by nuclei and moving walls."], "members": [{"member": "Hf0.5Zr0.5O2", "note": "Not every route had a reversed state to search towards. Its own record lists a doubt. Of two searches for the stress-free polar phase, before any neutral vacancy was added, the less distorted cell was kept, which lay 20% of the way to another phase or variant. The other, at 33%, was 4 meV per formula unit lower in r²SCAN+rVV10.", "r²SCAN+rVV10": 84.5, "r²SCAN": 82.9, "PBEsol": 79.3, "LDA": 82.3, "HSE06": 84.5}, {"member": "HfO2", "note": "Not every route had a reversed state to search towards. The free path began as the route by the tetragonal structure. Its own record lists a doubt. The cell that is listed as the polar phase is strongly distorted, and lies 33% of the way to the tetragonal phase. On the route by the tetragonal structure, in r²SCAN+rVV10, r²SCAN, PBEsol and LDA, an atom ends on another site than its own, as when it fills a vacancy. That hop is part of the route's energies and of the charge that it moves. In PET-MAD the free path passes through a structure 54 meV per formula unit below both polar states. The barrier that is given counts from the start, and the climb out of that structure is larger.", "r²SCAN+rVV10": 22.4, "r²SCAN": 22.0, "PBEsol": 18.7, "LDA": 22.7, "HSE06": 21.0}, {"member": "ZrO2", "note": "Not every route had a reversed state to search towards. Its own record lists a doubt. The cell that is listed as the polar phase is strongly distorted, and lies 25% of the way to the tetragonal phase. ", "r²SCAN+rVV10": 71.7, "r²SCAN": 73.0, "PBEsol": 68.3, "LDA": 73.2, "HSE06": 79.1}], "agreement": {"margin": 2.0, "all methods": {"on_each_member's_sign": {"agree": 3, "disagree": 0}, "on_each_pair's_order": {"agree": 3, "disagree": 0}}, "r²SCAN against r²SCAN+rVV10": {"on_each_member's_sign": {"agree": 3, "disagree": 0}, "on_each_pair's_order": {"agree": 3, "disagree": 0}, "mean_difference": -0.233, "mean_absolute_difference_as_percent_of_the_mean_size": 1.8, "mean_absolute_difference_in_changes_between_members_as_percent_of_their_mean_size": 4.7}, "PBEsol against r²SCAN+rVV10": {"on_each_member's_sign": {"agree": 3, "disagree": 0}, "on_each_pair's_order": {"agree": 3, "disagree": 0}, "mean_difference": -4.1, "mean_absolute_difference_as_percent_of_the_mean_size": 6.9, "mean_absolute_difference_in_changes_between_members_as_percent_of_their_mean_size": 2.9}, "LDA against r²SCAN+rVV10": {"on_each_member's_sign": {"agree": 3, "disagree": 0}, "on_each_pair's_order": {"agree": 3, "disagree": 0}, "mean_difference": -0.133, "mean_absolute_difference_as_percent_of_the_mean_size": 2.2, "mean_absolute_difference_in_changes_between_members_as_percent_of_their_mean_size": 6.0}, "HSE06 against r²SCAN+rVV10": {"on_each_member's_sign": {"agree": 3, "disagree": 0}, "on_each_pair's_order": {"agree": 3, "disagree": 0}, "mean_difference": 2.0, "mean_absolute_difference_as_percent_of_the_mean_size": 4.9, "mean_absolute_difference_in_changes_between_members_as_percent_of_their_mean_size": 14.2}}}, {"quantity": "the polarisation that reverses across the cation planes, in μC/cm²", "methods_and_checks": ["DFT, from structures that the learned potential PET-MAD proposed. Each semilocal functional has its own relaxations, and any other method is a single point on those of r²SCAN+rVV10. The nearest checks against measurements follow, for r²SCAN+rVV10. The polarisation by the tetragonal route, against spontaneous ones inferred from Y-doped HfO2 films: 12% off on 3 values (mark 20%). This met our marks. That polarisation, against √3 times the remanent one of (111) HfO2 films with Ce, Y or Zr: 2.1 times as large on 5 values (mark 20%); the changes are 46% off; 2 of 2 go the right way. This missed our marks. A remanent value counts only the part of a film that is polar and switches."], "members": [{"member": "Hf0.5Zr0.5O2", "note": "Its own record lists a doubt. Of two searches for the stress-free polar phase, before any neutral vacancy was added, the less distorted cell was kept, which lay 20% of the way to another phase or variant. The other, at 33%, was 4 meV per formula unit lower in r²SCAN+rVV10.", "r²SCAN+rVV10": 71.6, "r²SCAN": 72.7, "PBEsol": 71.4, "LDA": 71.9}, {"member": "HfO2", "note": "Its own record lists a doubt. The cell that is listed as the polar phase is strongly distorted, and lies 33% of the way to the tetragonal phase.", "r²SCAN+rVV10": 75.7, "r²SCAN": 78.1, "PBEsol": 75.5, "LDA": 74.3}, {"member": "ZrO2", "note": "Its own record lists a doubt. The cell that is listed as the polar phase is strongly distorted, and lies 25% of the way to the tetragonal phase. In r²SCAN, the reversed state of the route across the cation planes distorted past our own limits for counting it as that phase, or changed its variant. In PBEsol, the reversed state of the route across the cation planes relaxed to a structure nearer to the tetragonal phase.", "r²SCAN+rVV10": 76.7, "LDA": 77.6}], "agreement": {"margin": 0.3, "all methods": {"on_each_member's_sign": {"agree": 3, "disagree": 0}, "on_each_pair's_order": {"agree": 3, "disagree": 0}}, "LDA against r²SCAN+rVV10": {"on_each_member's_sign": {"agree": 3, "disagree": 0}, "on_each_pair's_order": {"agree": 3, "disagree": 0}, "mean_difference": -0.0667, "mean_absolute_difference_as_percent_of_the_mean_size": 1.2, "mean_absolute_difference_in_changes_between_members_as_percent_of_their_mean_size": 45.1}, "r²SCAN against r²SCAN+rVV10": {"on_each_member's_sign": {"agree": 2, "disagree": 0}, "on_each_pair's_order": {"agree": 1, "disagree": 0}, "mean_difference": 1.75, "mean_absolute_difference_as_percent_of_the_mean_size": 2.4, "mean_absolute_difference_in_changes_between_members_as_percent_of_their_mean_size": 31.7}, "PBEsol against r²SCAN+rVV10": {"on_each_member's_sign": {"agree": 2, "disagree": 0}, "on_each_pair's_order": {"agree": 1, "disagree": 0}, "mean_difference": -0.2, "mean_absolute_difference_as_percent_of_the_mean_size": 0.3, "mean_absolute_difference_in_changes_between_members_as_percent_of_their_mean_size": 0.0}}}]}